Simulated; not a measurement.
{"formula": "SiS2", "space_group": "P2_1/c", "property": "point defect", "of": {"defect": "interstitial S"}, "method": {"name": "r²SCAN supercell at one k-point, searched from several starting structures in PBEsol, corrected for its size, and set against HSE06's band edges", "program": "VASP 6.6.1, with our DFT code for the band edges and the permittivity, and pydefect 0.10.1 for the correction"}, "notes": ["Charges from +2 to −2 were calculated, in a supercell of 72 atoms whose images lie 10.5 Å apart. There, at one mean-value k-point, away from Γ, VASP relaxed 19 defect structures with PBEsol, and then, with r²SCAN, the best at each charge that the defect held. A relaxation stops, often at its first step in the second functional, once it is predicted to gain under 4 meV more in the first or 8 meV in the second, and that gain is counted. One that runs out of steps may have up to 50 meV left. The size correction (after Kumagai and Oba) uses a static permittivity of 5.5 to 6.4 by axis.", "The remaining notes are on the crystal's structure and ground state.", "The gap in r²SCAN is typically 20 to 30% too narrow, by our tests."], "caution": "The crystal's structure or ground state is in some doubt; see the notes after the results.", "values": {"host_band_gap_eV": 3.86, "stable_charges": [1, 0, -2], "transition_levels": [{"charges": "+1/0", "above_valence_band_eV": 0.67, "below_conduction_band_eV": 3.19}, {"charges": "0/-2", "above_valence_band_eV": 3.48, "below_conduction_band_eV": 0.38}], "formation_energy_with_fermi_level_at_valence_band_top_eV": {"+2": 0.54, "+1": 0.41, "0": 1.08, "-1": 5.15, "-2": 8.03}, "formation_energy_with_fermi_level_in_mid_gap_eV": 1.08, "growth_for_these_energies": {"favours_the_defect": "most", "chemical_potentials_from_elements_at_0_K_eV": {"S": 0.0}, "in_equilibrium_with": ["elemental S"]}, "opposite_growth": {"chemical_potentials_from_elements_at_0_K_eV": {"S": -1.11}, "in_equilibrium_with": ["elemental Si"], "adds_to_formation_energy_eV": 1.11}, "unpaired_electrons": {"+1": 1, "0": 0, "-2": 0}, "capture_of_a_carrier": {"charge_before": 1, "captures": "electron", "zero_phonon_line_eV": 3.19, "relaxation_energy_eV": 0.62, "mean_phonon_energy_meV": 39, "huang_rhys_factor": 15.8, "classical_barrier_to_nonradiative_capture_eV": 2.68, "emission_peak_if_radiative_eV": 2.57, "emission_width_at_300_K_eV": 0.46}}, "structure": {"cell": {"a": 7.39, "b": 7.52, "c": 15.081, "beta": 101.89}, "sites": [["Si", "4e", 0.0591, 0.1406, 0.3365], ["Si", "4e", 0.1966, 0.1294, 0.6645], ["Si", "4e", 0.3653, 0.1295, 0.0009], ["S", "4e", 0.0863, 0.611, 0.9036], ["S", "4e", 0.0894, 0.1276, 0.921], ["S", "4e", 0.2242, 0.6228, 0.2308], ["S", "4e", 0.2554, 0.1409, 0.2495], ["S", "4e", 0.4054, 0.1372, 0.5843], ["S", "4e", 0.4143, 0.6184, 0.5713]], "relaxed_in": "r²SCAN", "starting_structure": "a calculated one from the Materials Project"}, "ground_state": {"method": "r²SCAN", "program": "our DFT code", "energy_above_hull_meV_per_atom": 18, "magnetic_order": "none"}, "notes_on_the_results": {"notes": ["Aligned by the mean electrostatic potential, HSE06's valence-band top lies 0.46 eV below r²SCAN's, and its conduction-band bottom 0.20 eV above r²SCAN's, whose gap is 3.20 eV with the supercell's settings. Unless it is said below, a deep level stays put while those edges move, so its depth changes by that edge's shift.", "The level (0/−2) takes more than one electron at once (negative U), and there the charge −1 lies 0.59 eV higher.", "At a charge of −2, it has 2 Si at 2.09 to 2.16 Å, and 2 S atoms have moved 1.0 to 1.2 Å away from it. At a charge of 0, it has 1 S at 2.04 Å and 1 Si at 2.10 Å, and one S atom has moved 1.0 Å away from it. At a charge of +1, with one unpaired electron and 68% of the atoms' spin on two S, it has 1 S at 1.98 Å and 1 Si at 2.18 Å, and one S atom has moved 1.1 Å away from it.", "At a charge of +2 it or the atoms near it can rearrange, but the best such structure that was found misses being stable by 0.14 eV where it comes nearest: it has 2 S at 2.06 to 2.16 Å.", "At a charge of +1 the defect can capture an electron from the conduction-band bottom, which frees 3.19 eV. The atoms then move, by 4.3 amu^½ Å in mass-weighted distance, and give 0.62 eV to phonons, so the emission peaks at 2.57 eV. Of that relaxation, 0.09 eV is the correction for the cell's size, mostly for the ions' polarisation beyond it. The motion and its forces are only those within the cell. By the forces that set off that motion, the phonons' mean energy is 39 meV, and so the Huang–Rhys factor is 16. That makes the band 0.37 eV wide at half its height in the cold, and 0.46 eV at 300 K. The two states' parabolas cross 2.7 eV up, which is the classical barrier to capture without light. Any error in HSE06's gap passes into these energies. Stiff modes rule the phonons' mean energy, so the Huang–Rhys factor is a lower bound. In our tests in GaN, this method's emission peaks were 0.15 to 0.9 eV too low.", "Each charge's spin was chosen at a k-point that splits degenerate levels, and in PBEsol unless another came close there, so a higher one may be the true one. Only its likeliest places were calculated, so a lower one may have been missed. Only the nearest neighbours are listed, so longer bonds may be left out. HSE06 often makes so wide a gap too narrow, by a few tenths of an eV or, in the widest, by over 2 eV, so levels may lie further from one edge or both than is given, and one just inside the true gap may be missed. The edges' error also passes into the formation energies of charged states, and of those with a shallow or localised carrier.", "The remaining notes are on the crystal's structure and ground state.", "The crystal lies 18 meV per atom above another structure of this formula, one built by analogy with a form of GeS₂, in space group P2_1/c too, whose strongest bonds, judged by their lengths, form layers.", "Another structure of this formula, a measured one (COD 1010272) in space group Ibam, whose strongest bonds, judged by their lengths, form chains, lies 16 meV per atom below the crystal."], "on_the_method": {"known_error": "This sort of defect wasn't checked systematically, but donors' levels deeper than 0.1 eV were 0.4 eV from measured ones on average, and anion vacancies' 0.6 eV; formation energies were 0.5 eV off for Schottky and Frenkel pairs, nearly all in halides, and a like calculation of neutral oxygen vacancies was 0.8 eV off."}}, "run_times": {"this_property": ["Our DFT code, r²SCAN single point (36 atoms, 12 k-points): 10 s on 4 vCPUs (AMD EPYC).", "Our DFT code, HSE06 single point with band energies (36 atoms, 9 k-points, bands at 1 k-point): 1.7 min on 32 vCPUs (AMD EPYC).", "Our DFT code, r²SCAN single point with band energies (36 atoms, 24 k-points, bands at 4 k-points): 14 s on 16 vCPUs (AMD EPYC).", "Our DFT code, r²SCAN DFPT Γ-point phonons, permittivity and Born charges with their ground state (36 atoms, 12 k-points, further k-points of its own for the field's response): 2.0 min on 16 vCPUs (AMD EPYC).", "pydefect, finite-size charge corrections, 25 runs: 2 to 3 s each on 4 vCPUs (AMD EPYC), summing to 61 s.", "Its runs, timed or not, include those on the perfect crystal, and any on an element, but not those behind its hull of competing phases."]}}